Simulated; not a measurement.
{"formula": "K5AlGe8", "space_group": "R-3m", "property": "refractive index and optical absorption", "method": {"name": "r²SCAN by independent particles, moved to HSE06's gap, without excitons, local fields, phonons or spin–orbit coupling", "program": "dft", "known_error": "In our tests on 54 crystals with direct gaps over 1.2 eV, it missed the refractive index measured below the gap by 3% on average, while Abbe numbers were about a quarter too high, and absorption near the edge was often only half the measured."}, "notes": ["The onsets share the error of HSE06's gap. In our tests on 150 semiconductors to which it gave 1 to 4 eV, HSE06 missed the measured gap by 0.3 eV on average, and was up to about 1 eV too narrow in ionic ones.", "Coordinates of k are in the reciprocal axes of the conventional cell.", "The remaining notes are on the crystal's structure and ground state.", "The gap in r²SCAN is typically 20 to 30% too narrow, by our tests."], "structure": {"cell": {"a": 6.562, "c": 33.096}, "sites": [["K", "3a", 0, 0, 0], ["K", "6c", 0, 0, 0.1771], ["K", "6c", 0, 0, 0.2776], ["Al", "3b", 0, 0, 0.5], ["Ge", "6c", 0, 0, 0.3767], ["Ge", "18h", 0.1371, 0.8629, 0.5644]], "relaxed_in": "r²SCAN", "starting_structure": "a guess, made by putting other elements into a structure that a learned potential had relaxed, and scaling its cell"}, "values": {"refractive_index_at_long_wavelengths": 3.23, "electronic_permittivity": 10.4, "refractive_index_at_589_nm": 4.14, "refractive_index_at_589_nm_by_polarisation": {"across c": 3.79, "along c": 4.84}, "birefringence_at_long_wavelengths": 0.11, "birefringence_at_589_nm": 1.053, "abbe_number": null, "onset_of_direct_absorption_at_1_per_μm_eV": 1.73, "onset_above_band_gap_eV": 0.11, "onset_of_direct_absorption_at_10_per_μm_eV": 1.9, "direct_absorption_at_589_nm_per_μm": 23, "efficiency_of_an_ideal_solar_cell_0.5_μm_thick_by_direct_absorption_percent": 26.3}, "ground_state": {"method": "r²SCAN", "program": "dft", "energy_above_hull_meV_per_atom": 38, "magnetic_order": "none"}, "notes_on_the_results": {"notes": ["Every transition is moved up by 0.19 eV, which makes the least direct gap 1.71 eV, as in HSE06. The band gap in HSE06 is 1.62 eV, and without phonons nothing is absorbed between the two.", "The transition across r²SCAN's least direct gap, at the zone-boundary point k = (0.5, 0, 0.5), is weak: its Kane energy 2|p|²/m is 0.63 eV, as a mean over polarisations (0.95 across c and 0.00 along c). The first transition at that point whose mean Kane energy is 1 eV or more lies 0.34 eV higher.", "Some polarisation reaches 1 per μm at 1.72 eV, and at 1.84 eV all of them do, a spread of 0.13 eV. By axis, it is first reached at 1.72 eV across c and 1.84 eV along c.", "Up to 9 eV, the mean ε₂, smoothed by 0.1 eV, has a peak of 19 at 2.6 eV.", "Light of 589 nm lies above the direct gap, so the index there is the real part of a complex one, which we haven't tested and which can change fast with the wavelength. The mean index doesn't rise from 656 nm to 486, where it is 4.70 and 4.18, so it has no Abbe number.", "Sunlight (AM1.5G) offers 24.8 mA/cm² above the band gap of 1.62 eV, of which a film 500 nm thick on a mirror, with no reflection at its front, absorbs 21.7 by direct transitions. With only the radiative loss of a perfect absorber with that gap, a film's efficiency would be 26.3%."]}, "run_times": {"this_property": ["HSE06 single point (14 atoms, 32 k-points): 8 s on 16 vCPUs (AMD EPYC).", "r²SCAN single point with independent-particle optics (14 atoms, 49 k-points, 153 bands, k·p interpolation between the k-points): 59 s on 4 vCPUs (Intel Xeon).", "r²SCAN single point with independent-particle optics (14 atoms, 49 k-points, 1 k-point for the optics, 27 empty bands): 24 s on 4 vCPUs (Intel Xeon).", "Together these used 7.7 vCPU-minutes."]}}